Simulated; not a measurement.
{"formula": "MnPt5", "space_group": "Cmmm", "property": "phonon spectrum", "method": {"name": "harmonic phonons by finite displacements in r²SCAN", "program": "The DFT code for the forces and phonopy 4.13 for the interpolation, with our own scripts for the force constants and sums", "known_error": "In our tests on crystals that r²SCAN makes magnetic metals, the highest optical frequency at Γ, without any longitudinal shift, was typically 4% from the measured one and at worst 19% (12 crystals), but it gave a stable ferromagnet (hcp Co) a large imaginary mode in two programs."}, "notes": ["The force constants are from frozen waves at 12 distinct wavevectors, on a superlattice that is at least 11 Å across.", "The electrons are smeared by 0.15 eV, which weakens any anomaly that comes from the Fermi surface.", "The sums over the modes are given whether or not the crystal survives to each temperature, and leave out anharmonicity, thermal expansion, the electrons' part and the spins' part.", "The k-points can move a metal's low modes far: in our tests a denser mesh raised one by half in one metal, and made a large imaginary one real in another.", "An instability that the Fermi surface causes between the calculated wavevectors could be missed, as could a weak one to a uniform strain.", "The Debye temperature is that of a Debye spectrum with the same mean frequency, and can lie far from the usual one, which rests on the sound waves.", "The dispersion's lines are in the reciprocal axes of the conventional cell, and run from Γ up to the wave that doubles the primitive cell. A point with * is interpolated, which is least sure for the lowest branches, and can make a real mode imaginary.", "Wavevectors q are in the reciprocal axes of the conventional cell. After ≡ comes the shortest equivalent one.", "The values leave out spin–orbit coupling.", "The remaining notes are on the crystal's structure and ground state.", "r²SCAN can give a metal moments that are too large, or that the real one lacks, and can choose the wrong order."], "structure": {"cell": {"a": 3.907, "b": 11.85, "c": 3.913}, "sites": [["Mn", "2a", 0, 0, 0], ["Pt", "2c", 0.5, 0, 0.5], ["Pt", "4i", 0, 0.3394, 0], ["Pt", "4j", 0, 0.1672, 0.5]], "relaxed_in": "r²SCAN", "starting_structure": "a calculated one from the Alexandria database"}, "values": {"has_imaginary_modes": false, "highest_frequency_cm-1": 223, "optical_frequencies_at_gamma_cm-1": [94, 94, 106, 115, 116, 120, 140, 154, 155, 161, 163, 173, 202, 209, 215], "frequencies_at_zone_boundary_cm-1": {"q = (1, 0, 0) ≡ (0, 1, 0)": [57, 59, 59, 62, 92, 107, 114, 115, 123, 124, 148, 154, 167, 170, 173, 198, 213, 213], "q = (0, 0, 1/2)": [75, 82, 88, 93, 98, 107, 112, 116, 122, 130, 131, 146, 151, 158, 183, 205, 207, 209], "q = (1/2, 1/2, 1/2)": [76, 78, 87, 89, 97, 100, 105, 108, 111, 118, 127, 142, 162, 180, 198, 206, 211, 223], "q = (1, 0, 1/2) ≡ (0, 1, 1/2)": [78, 80, 87, 89, 91, 103, 108, 108, 109, 144, 144, 151, 154, 161, 177, 206, 206, 211], "q = (1/2, 1/2, 0)": [79, 85, 87, 89, 98, 101, 106, 112, 119, 133, 134, 151, 156, 160, 179, 194, 206, 221]}, "dispersion_cm-1": {"(ζ, 0, 0)": {"ζ = 0": [0, 0, 0, 94, 94, 106, 115, 116, 120, 140, 154, 155, 161, 163, 173, 202, 209, 215], "ζ = 1/4*": [44, 44, 79, 92, 99, 100, 115, 116, 117, 134, 143, 153, 159, 162, 180, 198, 212, 216], "ζ = 1/2": [80, 83, 86, 93, 102, 103, 105, 106, 119, 133, 133, 151, 157, 160, 179, 194, 206, 221], "ζ = 3/4*": [57, 58, 74, 74, 107, 112, 114, 117, 120, 121, 144, 155, 158, 165, 175, 195, 208, 216], "ζ = 1": [57, 59, 59, 62, 92, 107, 114, 115, 123, 124, 148, 154, 167, 170, 173, 198, 213, 213]}, "(0, ζ, 0)": {"ζ = 0": [0, 0, 0, 94, 94, 106, 115, 116, 120, 140, 154, 155, 161, 163, 173, 202, 209, 215], "ζ = 1/4*": [16, 17, 29, 89, 90, 108, 114, 118, 120, 141, 149, 154, 164, 165, 172, 202, 210, 215], "ζ = 1/2": [31, 33, 56, 80, 82, 111, 112, 120, 121, 139, 144, 154, 167, 169, 170, 200, 211, 214], "ζ = 3/4*": [45, 47, 70, 72, 79, 109, 113, 119, 122, 129, 147, 154, 168, 169, 172, 199, 213, 213], "ζ = 1": [57, 59, 59, 62, 92, 107, 114, 115, 123, 124, 148, 154, 167, 170, 173, 198, 213, 213]}, "(0, 0, ζ)": {"ζ = 0": [0, 0, 0, 94, 94, 106, 115, 116, 120, 140, 154, 155, 161, 163, 173, 202, 209, 215], "ζ = 1/8*": [23, 24, 42, 94, 96, 106, 110, 114, 123, 139, 146, 154, 165, 167, 171, 202, 209, 214], "ζ = 1/4*": [46, 47, 79, 96, 101, 102, 106, 110, 126, 134, 135, 153, 163, 167, 175, 203, 209, 211], "ζ = 3/8*": [66, 67, 92, 99, 101, 105, 109, 111, 121, 128, 132, 152, 152, 163, 181, 205, 207, 209], "ζ = 1/2": [75, 82, 88, 93, 98, 107, 112, 116, 122, 130, 131, 146, 151, 158, 183, 205, 207, 209]}}, "density_of_states": {"bin_width_cm-1": 20, "percent_of_modes": [0, 1, 3, 8, 16, 19, 13, 12, 8, 6, 13, 2]}, "mean_frequency_cm-1": 133, "mean_frequency_by_element_cm-1": {"Mn": 194, "Pt": 121}, "debye_temperature_of_the_mean_frequency_K": 255, "widest_gap_cm-1": 0, "zero_point_energy_meV_per_atom": 24.7, "vibrational_free_energy_meV_per_atom": {"50 K": 24, "100 K": 19, "200 K": -4, "298 K": -38, "600 K": -188, "1000 K": -446}, "vibrational_entropy_J_per_K_mol_atoms": {"50 K": 4.5, "100 K": 14.3, "200 K": 28.9, "298 K": 38.3, "600 K": 55.4, "1000 K": 68.1}, "isochoric_heat_capacity_J_per_K_mol_atoms": {"50 K": 9.5, "100 K": 18.4, "200 K": 23.0, "298 K": 24.0, "600 K": 24.7, "1000 K": 24.9}, "isochoric_specific_heat_at_298_K_J_per_g_K": 0.14, "mean_on_site_force_constant_N_per_m": {"Mn": 126, "Pt": 185}, "rms_displacement_along_one_axis_at_298_K_Å": {"Mn": 0.072, "Pt": 0.065}, "rms_displacement_along_one_axis_at_0_K_Å": {"Mn": 0.041, "Pt": 0.029}, "rms_displacement_by_axis_at_298_K_Å": {"Mn": {"a": 0.07, "b": 0.073, "c": 0.074}, "Pt": {"a": 0.065, "b": 0.064, "c": 0.064}}}, "ground_state": {"method": "r²SCAN", "program": "dft", "energy_above_hull_meV_per_atom": 0, "magnetic_order": "ferromagnetic"}, "notes_on_the_results": {"notes": ["The zone's boundary is listed only where a wave doubles the cell. The softest mode there has 100% of its kinetic energy on Pt, and moves the atoms mostly along a. Pt moves furthest.", "The spectrum has no gap wider than 6 cm⁻¹.", "The forces are those of its calculated ferromagnetic order at 0 K."]}, "run_times": {"this_property": ["r²SCAN single point, 61 runs (spin-polarised): from 26 s (6 atoms, 1,536 k-points) to 6.8 min (24 atoms, 384 k-points) on 16 vCPUs, summing to 3.1 h.", "phonopy, phonon spectrum and thermal properties from given force constants (6 atoms): 1 s on 4 vCPUs (Intel Xeon).", "phonopy, phonon density of states from given force constants (6 atoms): 1 s on 4 vCPUs (Intel Xeon).", "phonopy, phonon dispersion from given force constants (6 atoms): 1 s on 4 vCPUs (Intel Xeon).", "Together these used 49 vCPU-hours."]}}